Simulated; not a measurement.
{"formula": "BaPd2SnBi", "space_group": "P2_1/m", "property": "surface energy and work function", "of": {"face": "(0 0 1)", "terminations": ["half a plane of Ba, with Pd at 1.22 Å beneath it as cut", "half a plane of Ba, with Sn at 1.48 Å beneath it as cut"]}, "method": {"name": "r²SCAN+rVV10 on a slab", "program": "dft", "known_error": "In our r²SCAN tests, work functions were 0.2 eV too low on average and up to 0.7 (37 faces of 16 crystals), and five elements' mean surface energies within 21% of measurement; compounds' are untested."}, "notes": ["The surface stress is rough: in our test on one face of a metal, it went from 0.8 to 1.9 N/m with the mesh and the thickness.", "The cut leaves half of one plane on each side, and a face that ends in a whole plane can have very different values.", "The cut breaks 16.8 Ba–Pd (3.21 to 3.92 Å), 10.5 Ba–Sn (3.67 to 3.83 Å), 8.4 Ba–Bi (3.61 to 3.69 Å) and 4.2 Pd–Sn (2.70 Å) bonds per nm², for the two new faces together.", "The slab's two sides differ, so its energy and stress are their means, and any pair of numbers is in the order of the terminations.", "The slab is bare and stoichiometric. A learned potential (PET-OMat) chose its cut and starting positions, from which r²SCAN+rVV10 relaxed it, with its middle held. A reconstruction may have been missed, and no other thickness was tried.", "The values leave out spin–orbit coupling."], "structure": {"cell": {"a": 4.945, "b": 4.829, "c": 10.521, "beta": 92.65}, "sites": [["Ba", "2e", 0.2349, 0.25, 0.2438], ["Pd", "2e", 0.2651, 0.25, 0.6399], ["Pd", "2e", 0.8138, 0.25, 0.0019], ["Sn", "2e", 0.2989, 0.25, 0.8972], ["Bi", "2e", 0.7525, 0.25, 0.5005]], "relaxed_in": "r²SCAN+rVV10", "starting_structure": "a calculated one from the Open Quantum Materials Database", "slab": {"atoms": 20, "thickness_A": 10.5, "surface_cell": {"a": 6.91, "b": 6.91, "gamma": 88.6}}}, "values": {"mean_surface_energy_J_per_m2": 0.99, "work_function_eV": [1.84, 2.07], "mean_tensile_surface_stress_averaged_over_directions_N_per_m": 0.2, "outer_atoms_move_out_from_slab_middle_A": [{"Ba": -0.19}, {"Ba": -0.17}]}, "ground_state": {"method": "r²SCAN+rVV10", "program": "dft", "energy_above_hull_meV_per_atom": 33, "magnetic_order": "none"}, "notes_on_the_results": {"notes": ["Another cut of this face gives 1.04 J/m², as the mean of its two sides.", "Another cut of this face gives 1.04 J/m²."]}, "run_times": {"this_property": ["The learned potential PET-OMat, first guess at the structure, which DFT may not use (10 atoms): 27 s on 4 vCPUs (AMD EPYC).", "The learned potential PET-OMat, screening and relaxations of candidate slabs, 3 runs (at most 112 atoms): from 35 s (1 face) to 5.1 min (15 faces) on 16 vCPUs, summing to 6.4 min.", "r²SCAN+rVV10 relaxation in a fixed cell, 6 runs (cell with vacuum): from 17 s (10 atoms, 64 k-points, 4 steps) to 73 s (30 atoms, 32 k-points, 6 steps) on 16 vCPUs, summing to 4.5 min.", "r²SCAN+rVV10 single point, 11 runs: from 17 s (10 atoms, 924 k-points) to 2.1 min (20 atoms, 504 k-points) on 16 vCPUs, summing to 8.3 min.", "Together these used 5.1 vCPU-hours.", "These runs were for 6 cuts of its faces together."]}}